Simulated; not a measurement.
{"fragment": "H2O", "formula": "H2O", "covered_by": "Cl*, 6 in the cell, or 5.9 a nm²", "face": "Ru(0001)", "about": "Part of a network of reactions for the thermal atomic layer deposition of Ru on itself. The slab was cut from the crystal at rev-vdW-DF2's lattice (a = 2.711, c = 4.276 Å), and is 6.4 Å thick, with its lowest 50% of atoms held. In rev-vdW-DF2's tests of this slab with Cl, CO and an adatom, a finer k-mesh than the energies' moved an energy of adsorption by up to 0.01 eV (0.5%), a wider cell (where the site was the same) by 0.01 eV (0.6%), and more held layers by 0.07 eV (3.3%), where the percentages are of those energies' mean size.", "method": "Plane-wave PAW DFT in our DFT code. rev-vdW-DF2 made the structures and vibrations, from starts that learned potentials proposed, and r²SCAN+rVV10, optB88-vdW and RPBE are single points on those structures. optB88-vdW is close kin to rev-vdW-DF2, so their agreement shows little. RPBE has no dispersion, so it binds large fragments too weakly, to the slab and to each other. A star marks what is adsorbed. Energies are electronic, with no zero-point energy unless they say so. PET-MAD ran with D3 dispersion. The slab is Ru64, with its lowest 32 atoms held, in a cell of 1.02 nm² by 22.5 Å, with a dipole correction. Its k-mesh is 2×2 shifted for structures and 3×3 shifted for energies, which are extrapolated from a Gaussian smearing of 0.2 eV. Each energy had a search for lower electronic states. rev-vdW-DF2's also tested for a magnet, and the other methods have spin only where it found one. In a bond or a structure the slab's atoms are marked (s) and the layer's (l), and z is from the slab's highest atom under the layer alone. Atoms count as bonded within 1.22 times the sum of their covalent radii plus 0.1 Å, and hollows of different stacking aren't told apart. Wavenumbers are with the slab held still, so by the reduced mass the stretch of a bond to one of its atoms is too low, by up to about half where that atom is much the lighter. The layer is held still too, so the stretch of a heavy atom's bond to one of its light atoms can be several times too low. The layer's copies are spectators, and whatever the equation names is added to them. Every structure has that same count, which stay whole on the slab but are arranged anew, and its energy is taken against the layer alone, as its own search arranged it, which needn't be the lowest way. What is added can squeeze the spectators into the rest of a small cell, which can cost more than on a wide face at this coverage. Only a metal atom that is added, bare or in a complex, may bond to spectators, and not if one of its ligands is their like. Any other bond to one counts as another species, and so as another step. Whether such a layer would form, or last at a process's temperature, isn't tested here.", "the_layer_alone_in_rev-vdW-DF2": {"copies_by_their_bonds": {"Cl to 3 Ru": 4, "Cl to 2 Ru": 2}}, "known_errors": ["Against 9 binding energies of H, O and small molecules on Ru, Rh and Ir, derived from measurements, the mean absolute error was 0.33 eV (29% of the mean size) in rev-vdW-DF2, 0.49 (43%) in r²SCAN+rVV10, 0.33 (29%) in optB88-vdW and 0.29 (25%) in RPBE. In rev-vdW-DF2, all of them were too strong. RPBE's error is mostly that of NH₃ and two alkanes, which it binds too weakly or not at all. In rev-vdW-DF2, 7 differences between them of over 0.2 eV (0.61 on average) were 25% off, and 100% had the right sign. So rev-vdW-DF2 missed our pass mark (0.2 eV and 25%, with differences under 50% off and 85% right in sign). Trends between faces are barely tested. No measured case had a halogen, a precursor or a large ligand, or was on Mo or a compound.", "That check is of clean faces. Among spectators only two values were checked, water's binding among O on Ru and CO's barrier to burning among O on Rh (with 0.44 of a layer, against the measured 0.5), and the mean absolute error was 0.18 eV (20% of the mean size) in rev-vdW-DF2, 0.33 (37%) in r²SCAN+rVV10, 0.18 (21%) in optB88-vdW and 0.27 (30%) in RPBE. These are too few for a pass.", "A lower arrangement may exist. A fragment that is no step's reactant has seldom had such a start.", "Of 161 random states and tops on covered faces, a search twice as long from another seed found one lower by over 0.1 eV for 29 (18%), by 1.12 eV at most, and only a higher one for 25. It found one for 1 of the 2 that had none.", "In 14 random cases with no spin in the narrower cells, VASP's r²SCAN+rVV10 gave the saddles' heights over their two ends within 0.008 eV of this program's on average (1.0% of their mean size), and 0.04 eV at worst."], "search": "The learned potential PET-MAD relaxed 72 starts, and then 32 changes to the lowest. Another learned potential relaxed the lowest again. DFT relaxed 5 of the proposed structures.", "reaction": "H2O(g) → H2O*", "its_energy_eV": {"covered": {"rev-vdW-DF2": -0.77, "r²SCAN+rVV10": -0.93, "optB88-vdW": -0.85, "RPBE": -0.33, "range": "0.60 eV, 83% of their mean size (0.16 eV without RPBE)", "signs": "agree"}, "clean": {"rev-vdW-DF2": -0.61, "r²SCAN+rVV10": -0.74, "optB88-vdW": -0.61, "RPBE": -0.17}}, "rise_from_the_clean_face_eV": {"rev-vdW-DF2": -0.16, "r²SCAN+rVV10": -0.18, "optB88-vdW": -0.24, "RPBE": -0.15, "range": "0.09 eV, 49% of their mean size (0.08 eV without RPBE)", "signs": "agree"}, "in_rev-vdW-DF2": {"bonded": "O to 1 Ru", "bonded_on_the_clean_face": "O to 1 Ru", "bonds_to_the_slab_Å": {"O1–Ru(s)": [2.24]}, "own_bonds_Å": {"O1–H2": 0.98, "O1–H3": 0.98}, "bader_charge_e": 0.07, "bader_charges_e": {"O1": -1.1, "H2": 0.58, "H3": 0.58}, "work_function_eV": {"the_layer_alone": 5.26, "with_it": 5.0}, "wavenumbers_cm-1": "119 127 269 283 570 650 1551 3482 3564", "to_the_nearest_spectators_Å": ["H3–Cl(l) 2.55", "H2–Cl(l) 2.56", "H2–Cl(l) 3.51"], "structure_Å": "O1 0.00 0.00 2.26; H2 -0.85 0.40 2.52; H3 0.70 0.63 2.52; Ru(s) 0.02 -0.11 0.02; Cl(l) 2.64 2.22 2.09; Cl(l) -3.31 1.00 2.09; Cl(l) -1.21 3.84 1.94"}, "run_times": ["a search for a fragment's layers with the learned potential PET-MAD (77 atoms): 969 s on 16 vCPUs (AMD EPYC).", "anneals by molecular dynamics, and relaxations with a learned potential, and not DFT (70 atoms): 92 s on one shared H100.", "relaxations with a learned potential, and not DFT, 2 runs (70 to 73 atoms): 1 s each on one shared H100.", "rev-vdW-DF2 relaxation of a slab in our DFT code, 9 runs (70 to 73 atoms): 33 to 298 s each on 16 vCPUs (AMD EPYC, Intel Xeon).", "rev-vdW-DF2 single point on a slab in our DFT code, with a search for lower electronic states, 3 runs (70 to 73 atoms): 41 to 478 s each on 16 vCPUs (AMD EPYC, Intel Xeon).", "a search for a fragment's poses with the learned potential PET-MAD (67 atoms): 61 s on 16 vCPUs (AMD EPYC).", "a search for a fragment's poses among spectators with the learned potential PET-MAD (73 atoms): 205 s on 16 vCPUs (AMD EPYC).", "r²SCAN+rVV10 single point on a slab in our DFT code, with a search for lower electronic states, 2 runs (70 to 73 atoms): 144 to 159 s each on 16 vCPUs (AMD EPYC, Intel Xeon).", "optB88-vdW single point on a slab in our DFT code, with a search for lower electronic states, 2 runs (70 to 73 atoms): 43 to 51 s each on 16 vCPUs (AMD EPYC).", "RPBE single point on a slab in our DFT code, with a search for lower electronic states, 2 runs (70 to 73 atoms): 26 to 40 s each on 16 vCPUs (AMD EPYC).", "rev-vdW-DF2 force constants of an adsorbate by finite differences in our DFT code (73 atoms): 271 s on 16 vCPUs (AMD EPYC)."]}